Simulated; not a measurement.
{"formula": "Pd9In2Te", "space_group": "P4/mmm", "property": "band gap", "method": {"name": "HSE06, without phonons or spin–orbit coupling, but for the values that name the coupling", "program": "dft", "known_error": "In our tests HSE06 closed several narrow gaps, of up to 0.3 eV, and an optical one of 0.75 eV. A zero can also be false where the real crystal has a lower symmetry."}, "notes": ["The calculation keeps the crystal's symmetry, so it could miss a gap that needs orbitals or charges to order, or atoms to pair."], "structure": {"cell": {"a": 4.004, "c": 12.109}, "sites": [["Pd", "1a", 0, 0, 0], ["Pd", "2e", 0, 0.5, 0.5], ["Pd", "2g", 0, 0, 0.3325], ["Pd", "4i", 0, 0.5, 0.168], ["In", "2h", 0.5, 0.5, 0.3376], ["Te", "1c", 0.5, 0.5, 0]], "relaxed_in": "r²SCAN", "starting_structure": "a calculated one from the Alexandria database"}, "values": {"band_gap_eV": 0.0, "band_gap_with_spin_orbit_eV": 0.0}, "ground_state": {"method": "r²SCAN", "program": "dft", "energy_above_hull_meV_per_atom": 39, "band_gap_eV": 0.0, "band_gap_with_spin_orbit_eV": 0.0, "magnetic_order": "none"}, "notes_on_the_results": {"notes": ["When HSE06 is made self-consistent with spin–orbit coupling, there is still no gap."]}, "run_times": {"this_property": ["HSE06 single point with band energies (12 atoms, 147 k-points, bands at 14 k-points): 51 s on 16 vCPUs (AMD EPYC).", "HSE06 single point (12 atoms, 147 k-points): 40 s on 16 vCPUs (AMD EPYC).", "r²SCAN+SOC single point with band energies (12 atoms, 128 k-points, with a search for the band edges over many further k-points): 47 s on 16 vCPUs (AMD EPYC).", "HSE06+SOC single point with band energies (12 atoms, 147 k-points, bands at 5 k-points): 3.9 min on 32 vCPUs (AMD EPYC).", "Together these used 2.7 vCPU-hours."]}}